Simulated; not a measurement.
{"formula": "Y2Co5Ga2", "space_group": "R-3m", "property": "plasma frequency and Fermi velocity", "method": {"name": "r²SCAN", "program": "The DFT code and BoltzTraP2 26.3.1", "known_error": "In our tests on 28 metals, its plasma frequencies missed the measured ones by 13% in the median and were mostly too high, most of all in the magnets Fe and FeSn, at 1.7 and 2.6 times the measured."}, "notes": ["BoltzTraP2 interpolated the bands from 598 irreducible k-points. The sums over the Fermi surface are at 300 K, without spin–orbit coupling. The plasma frequency is Drude's, unscreened. All electrons are taken to have one mean free path λ, which isn't calculated. Correlations that make electrons heavier are left out.", "These are the figures of the magnetic order that is given, and can change much with that order.", "The remaining notes are on the crystal's structure and ground state.", "r²SCAN puts the magnetic metals Cr, Fe and Co too low in energy beside many of their compounds, so one that has been made can seem unstable, most of all where that element is among its competing phases.", "r²SCAN can give a metal moments that are too large, or that the real one lacks, and can choose the wrong order."], "structure": {"cell": {"a": 5.169, "c": 35.074}, "sites": [["Y", "6c", 0, 0, 0.3524], ["Y", "6c", 0, 0, 0.4509], ["Co", "3a", 0, 0, 0], ["Co", "9d", 0.5, 0, 0.5], ["Co", "18h", 0.1658, 0.8342, 0.9447], ["Ga", "6c", 0, 0, 0.1116], ["Ga", "6c", 0, 0, 0.2229]], "relaxed_in": "r²SCAN", "starting_structure": "a guess, made by putting other elements into another crystal's structure, and relaxing or resizing it with learned potentials"}, "values": {"plasma_frequency_eV": 2.09, "rms_fermi_velocity_1e5_m_per_s": 2.06, "resistivity_times_mean_free_path_1e-16_ohm_m2": 26.2, "lowest_plasma_frequency_eV": 1.85, "highest_plasma_frequency_eV": 2.5, "resistivity_times_mean_free_path_along_best_axis_1e-16_ohm_m2": 19.7, "resistivity_times_mean_free_path_along_worst_axis_1e-16_ohm_m2": 31.3, "spin_polarisation_of_current_percent": 20}, "ground_state": {"method": "r²SCAN", "program": "dft", "energy_above_hull_meV_per_atom": 83, "magnetic_order": "ferrimagnetic"}, "notes_on_the_results": {"notes": ["The plasma frequency is 1.85 eV in the ab plane and 2.50 along c, with a root mean square of 2.09.", "The resistivity times λ is 31.3 × 10⁻¹⁶ Ω m² in the ab plane and 19.7 along c, with a harmonic mean of 26.2.", "The mean plasma frequency is 1.62 eV for the majority spin and 1.32 eV for the minority spin, which add in squares. In these sums the two spins have 0.25 and 0.35 states per eV and atom, with root-mean-square velocities of 2.47 and 1.71 × 10⁵ m/s. With one relaxation time, the current's spin polarisation is 20%, in favour of the majority spin."]}, "run_times": {"this_property": ["r²SCAN single point with band energies, 8 runs (18 atoms, 432 k-points, spin-polarised): from 35 s (bands at 42 k-points) to 2.0 min (bands at 320 k-points) on 16 vCPUs (AMD EPYC), summing to 11 min.", "BoltzTraP2, band interpolation and Boltzmann transport, 4 runs (18 atoms): from 5 s (22 bands, 42 irreducible k-points) to 7 s (23 bands, 598 irreducible k-points) on 4 vCPUs (AMD EPYC), summing to 22 s.", "Together these used 2.9 vCPU-hours."]}}